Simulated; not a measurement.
{"formula": "Li3Sr2MoO6", "space_group": "C2/m", "property": "relaxed structure and formation energy", "method": {"name": "r²SCAN+U (U = 2.7 eV on Mo)", "program": "dft", "known_error": "On oxides and halides with a U in our tests, it missed measured formation enthalpies by 0.03 eV per atom and volumes by 1% on average. Its competing phases and elements may have used any of our builds. Put on one zero, their energies agreed within 0.13 meV per atom in nine of ten, but about one magnetic run in fifty ended in another state."}, "notes": ["The hull is built from a list of measured and predicted phases of these elements, in the same method. Most of those were relaxed by a learned potential and then loosely by DFT, which in a few left the potential's cell as it was.", "The energies of the metals with a U, and of O₂, F₂ and Cl₂, each have a shift that is fitted to measured formation enthalpies.", "A label such as Li1 counts that element's sites, in the structure's order.", "The formation energy is relative to bcc Li, fcc Sr (ferromagnetic in r²SCAN, unlike the real metal; the moments lower that metal by about 8 meV per Sr atom), Mo's fitted energy and O₂'s fitted energy.", "Our list of phases has no other structure of this formula, so none was compared.", "Its gap is called direct or indirect in the zone of the magnetic cell, which is twice as large as the crystal's primitive cell and folds its bands.", "The gap in r²SCAN+U may be too narrow, but a U on Mo or W can also open a gap in a crystal that is really a metal.", "r²SCAN+U can choose the wrong magnetic order, or give one to a crystal that really has none.", "A U can give moments to a compound with one d electron that really has none, as it does the metal SrVO₃, and VO₂, whose ions really pair."], "caution": "Some of these results are doubtful; see the notes after them.", "structure": {"cell": {"a": 5.714, "b": 10.746, "c": 5.203, "beta": 109.07}, "sites": [["Li", "2a", 0, 0, 0], ["Li", "4g", 0, 0.3916, 0], ["Sr", "4h", 0, 0.1718, 0.5], ["Mo", "2d", 0, 0.5, 0.5], ["O", "4i", 0.2732, 0, 0.7302], ["O", "8j", 0.2029, 0.3706, 0.7436]], "relaxed_in": "r²SCAN+U (U = 2.7 eV on Mo)", "before_relaxation": {"source": "a guess, made by putting other elements into a known structure and scaling its cell", "space_group": "C2/m", "cell": {"a": 5.672, "b": 9.859, "c": 5.73, "beta": 109.36}, "sites": [["Li", "2a", 0, 0, 0], ["Li", "4g", 0, 0.3343, 0], ["Sr", "4h", 0, 0.1697, 0.5], ["Mo", "2d", 0, 0.5, 0.5], ["O", "4i", 0.2838, 0, 0.7001], ["O", "8j", 0.2214, 0.3515, 0.7155]]}}, "values": {"formation_energy_eV_per_atom": -2.418, "energy_above_hull_meV_per_atom": 95, "band_gap_eV": 1.45, "gap_is_direct": false, "least_direct_gap_eV": 1.49, "density_g_per_cm3": 4.27, "volume_Å3_per_atom": 12.58, "magnetic_order": "antiferromagnetic", "kind_of_order_is_decided_in_this_method": true, "net_moment_μB_per_formula_unit": 0.0, "dimensions_of_bonding": 3, "is_polar": false, "nearest_neighbours_Å": {"Li–O": 1.95, "Mo–O": 1.98, "Sr–O": 2.46}, "neighbours": {"Li1": "6 O (4 at 2.26 and 2 at 2.42 Å) [LiO₆ octahedron, angles 76 to 104°]", "Li2": "4 O (2 at 1.95 and 2 at 2.05 Å) [LiO₄, with angles of 89, 99, 107 and 167°]", "Sr": "6 O (2 at 2.46, 2 at 2.47 and 2 at 2.56 Å)", "Mo": "6 O (4 at 1.98 and 2 at 2.03 Å) [MoO₆ octahedron]", "O1": "3 Li (2 at 1.95 and 1 at 2.42 Å), 1 Mo at 2.03 Å and 2 Sr at 2.46 Å", "O2": "1 Mo at 1.98 Å, 2 Li at 2.05 and 2.26 Å and 2 Sr at 2.47 and 2.56 Å"}, "shortest_distances_of_other_pairs_Å": {"Li–Li": 2.33, "Li–Mo": 2.85, "Li–Sr": 3.19, "Sr–Sr": 3.31, "Sr–Mo": 3.4}, "lowest_mixture_of_other_formulas": [{"formula": "LiSr3MoO6", "space_group": "C2/c", "share_of_atoms": 0.524, "formation_energy_eV_per_atom": -2.747, "structure_is_by_analogy": true}, {"formula": "Li2O", "space_group": "Fm-3m", "share_of_atoms": 0.196, "formation_energy_eV_per_atom": -2.031, "structure_is_from": "the Materials Project"}, {"formula": "Li4MoO5", "space_group": "C2/c", "share_of_atoms": 0.179, "formation_energy_eV_per_atom": -2.256, "structure_is_from": "OQMD"}, {"formula": "Sr4Mo3O10", "space_group": "Pbca", "share_of_atoms": 0.101, "formation_energy_eV_per_atom": -2.695, "structure_is_by_analogy": true}], "energy_above_that_mixture_meV_per_atom": 95}, "notes_on_the_results": {"notes": ["DFT reaches this structure both by itself and after a learned potential has taken the relaxation's first steps. No distortion of lower symmetry was looked for, except any that an order of spins or orbitals brings, so the crystal may be unstable against one.", "The crystal's relaxation moved far from the starting structure.", "Through its 6 O, Li1 shares edges with 4 Li, 4 Sr and 2 Mo, and corners with 4 Sr and 2 Mo. Through its 4 O, Li2 shares edges with 3 Li and 2 Mo, and corners with 8 Sr. Through its 6 O, Sr shares edges with 2 Li, 3 Sr and 3 Mo, and corners with 10 Li. Through its 6 O, Mo shares edges with 6 Li and 6 Sr, and corners with 2 Li.", "The Li₄MoO₅ in the mixture lies 11 meV per atom below a measured form, which is in space group P-1 (COD 1535531).", "Occupations of the d shells' natural orbitals, out of 1 for each spin, with U = 2.7 eV on Mo: Mo, majority 0.98, 0.41, 0.39, 0.34, 0.33 and minority 0.39, 0.38, 0.30 × 2, 0.25.", "The electrons with a U may settle in several states, and this is the lowest that a search found in this cell."]}, "run_times": {"relaxation_and_ground_state": ["The learned potential PET-MAD, first guess at the structure, which DFT may not use (12 atoms): 16 s on 4 vCPUs (AMD EPYC).", "r²SCAN+U single point, 10 runs: from 6 s (12 atoms, 80 k-points, light settings) to 25 s (12 atoms, 80 k-points, spin-polarised) on 4 vCPUs (Intel Xeon), summing to 2.3 min.", "r²SCAN+U single point, 10 runs (spin-polarised): from 6 s (24 atoms, 40 k-points, light settings) to 48 s (24 atoms, 144 k-points) on 16 vCPUs (Intel Xeon), summing to 2.5 min.", "r²SCAN+U search for the lowest filling of the orbitals, 3 runs (spin-polarised, light settings): from 34 s (24 atoms, 12 k-points) to 1.8 min (12 atoms, 3×3×3 k-mesh) on 4 vCPUs (Intel Xeon), summing to 3.4 min.", "r²SCAN+U relaxation, 3 runs (12 atoms, spin-polarised): from 6 s (45 k-points, 2 steps) to 21 s (36 k-points, 9 steps) on 16 vCPUs (Intel Xeon), summing to 38 s.", "r²SCAN+U single point, 3 runs (24 atoms, 96 k-points, spin-polarised, light settings): 19 to 25 s each on 16 vCPUs (Intel Xeon), summing to 64 s.", "r²SCAN+U single point with band energies, 2 runs (24 atoms, 144 k-points, spin-polarised): 64 s (bands at 114 k-points) and 80 s (bands at 61 k-points) on 16 vCPUs (Intel Xeon).", "Together these used 2.2 vCPU-hours."]}}